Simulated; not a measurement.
{"series": "Guests in place of Co at the coincidence interface of Si-terminated CoSi2(111) with β-Si3N4(0001)", "what_changes": "the guest", "about": "These values are gathered from the members' own records, and the series may have further members that aren't given here. A pair of members is compared in the methods that have both. The methods disagree on it if two put it in opposite orders, each by more than any stated margin, and it's otherwise too close to tell if one is within that margin. Signs are counted likewise. A percentage is null where the mean size is within the margin. Agreement between methods doesn't show that they're right.", "quantities": [{"quantity": "segregation energy, in eV: the guest's lowest form at the interface less its lowest in the bulk, so negative where it's bound", "methods_and_checks": [{"for": ["Mg in place of Co", "Al in place of Co", "Si in place of Co", "P in place of Co", "S in place of Co", "Cl in place of Co", "Ti in place of Co", "Ni in place of Co", "Cu in place of Co", "Zn in place of Co", "Mo in place of Co", "Ru in place of Co", "Ag in place of Co", "Sn in place of Co", "Ta in place of Co", "W in place of Co"], "about": "r²SCAN relaxations, from a learned potential's search, with the other methods as single points on those structures, scaled to their own lattices. They're at 0 K, with one guest in a small periodic cell. A guest is kept to its named sort of site, in the bulk too, though it may prefer another. In our tests on 6 cases at interfaces, twice the area moved the lowest segregation energy by 0.04 eV on average (8% of the mean size, and at most 0.11 eV), and the change in the work of separation by 0.07 eV on average (8% of the mean size, and at most 0.18 eV). Harder searches on other potentials found a form over 0.05 eV lower, in the bulk or at the interface, in none of 20 random cases, and on the faces in 4 of 20. None of those tests had a compound wire or SiO2. Too few measurements could be compared to pass or fail our segregation energies at interfaces. Against the only one, a loosely measured enthalpy at Al's interface with Al₂O₃, r²SCAN bound the guest too weakly, by 57% of the measured size."}, {"for": ["Mn in place of Co"], "about": "r²SCAN relaxations, from a learned potential's search, with the other methods as single points on those structures, scaled to their own lattices. They're at 0 K, with one guest in a small periodic cell. A guest is kept to its named sort of site, in the bulk too, though it may prefer another. In our tests on 6 cases at interfaces, twice the area moved the lowest segregation energy by 0.04 eV on average (8% of the mean size, and at most 0.11 eV), and the change in the work of separation by 0.07 eV on average (8% of the mean size, and at most 0.18 eV). Harder searches on other potentials found a form over 0.05 eV lower, in the bulk or at the interface, in none of 20 random cases, and on the faces in 4 of 20. None of those tests had a compound wire or SiO2. Too few measurements could be compared to pass or fail our segregation energies at interfaces. Against the only one, a loosely measured enthalpy at Al's interface with Al₂O₃, r²SCAN bound the guest too weakly, by 57% of the measured size."}], "members": [{"member": "Mg in place of Co", "note": "This cell is only 7.5 Å wide, so its energies depend on the coverage. ", "r²SCAN": -2.12, "PBEsol": -2.18, "RPBE": -1.9}, {"member": "Al in place of Co", "note": "This cell is only 7.5 Å wide, so its energies depend on the coverage. ", "r²SCAN": -1.18, "RPBE": -1.06}, {"member": "Si in place of Co", "note": "This cell is only 7.5 Å wide, so its energies depend on the coverage. ", "r²SCAN": -0.92, "PBEsol": -0.88, "RPBE": -0.8}, {"member": "P in place of Co", "note": "This cell is only 7.5 Å wide, so its energies depend on the coverage. ", "r²SCAN": -0.77, "PBEsol": -0.71, "RPBE": -0.66}, {"member": "S in place of Co", "note": "This cell is only 7.5 Å wide, so its energies depend on the coverage. ", "r²SCAN": -0.79, "PBEsol": -0.71, "RPBE": -0.7}, {"member": "Cl in place of Co", "note": "This cell is only 7.5 Å wide, so its energies depend on the coverage. ", "r²SCAN": -1.38, "PBEsol": -1.38, "RPBE": -1.22}, {"member": "Ti in place of Co", "note": "This cell is only 7.5 Å wide, so its energies depend on the coverage. ", "r²SCAN": -0.56, "PBEsol": -0.42, "RPBE": -0.46}, {"member": "Mn in place of Co", "note": "This cell is only 7.5 Å wide, so its energies depend on the coverage. ", "r²SCAN": -0.59, "PBEsol": -0.51, "RPBE": -0.46}, {"member": "Ni in place of Co", "note": "This cell is only 7.5 Å wide, so its energies depend on the coverage. ", "r²SCAN": -0.16, "PBEsol": -0.15, "RPBE": -0.14}, {"member": "Cu in place of Co", "note": "This cell is only 7.5 Å wide, so its energies depend on the coverage. ", "r²SCAN": -0.49, "PBEsol": -0.45, "RPBE": -0.46}, {"member": "Zn in place of Co", "note": "This cell is only 7.5 Å wide, so its energies depend on the coverage. ", "r²SCAN": -0.87, "PBEsol": -0.83, "RPBE": -0.83}, {"member": "Mo in place of Co", "note": "This cell is only 7.5 Å wide, so its energies depend on the coverage. ", "r²SCAN": -1.3, "PBEsol": -1.06, "RPBE": -1.08}, {"member": "Ru in place of Co", "note": "This cell is only 7.5 Å wide, so its energies depend on the coverage. ", "r²SCAN": -1.11, "PBEsol": -0.94, "RPBE": -0.92}, {"member": "Ag in place of Co", "note": "This cell is only 7.5 Å wide, so its energies depend on the coverage. ", "r²SCAN": -0.95, "PBEsol": -0.87, "RPBE": -0.9}, {"member": "Sn in place of Co", "note": "This cell is only 7.5 Å wide, so its energies depend on the coverage. ", "r²SCAN": -1.61, "PBEsol": -1.62, "RPBE": -1.47}, {"member": "Ta in place of Co", "note": "This cell is only 7.5 Å wide, so its energies depend on the coverage. ", "r²SCAN": -1.07, "PBEsol": -0.86, "RPBE": -0.96}, {"member": "W in place of Co", "note": "This cell is only 7.5 Å wide, so its energies depend on the coverage. ", "r²SCAN": -1.18, "PBEsol": -1.0, "RPBE": -1.01}]}, {"quantity": "change in the ideal work of separation, in eV for each guest, when the interface is parted into two free faces, with the guest on the face of the wire", "methods_and_checks": [{"for": ["Mg in place of Co", "Al in place of Co", "Si in place of Co", "P in place of Co", "S in place of Co", "Cl in place of Co", "Ti in place of Co", "Ni in place of Co", "Cu in place of Co", "Mo in place of Co", "Ru in place of Co", "Ag in place of Co", "Sn in place of Co", "Ta in place of Co", "W in place of Co"], "about": "r²SCAN relaxations, from a learned potential's search, with the other methods as single points on those structures, scaled to their own lattices. They're at 0 K, with one guest in a small periodic cell. A guest is kept to its named sort of site, in the bulk too, though it may prefer another. In our tests on 6 cases at interfaces, twice the area moved the lowest segregation energy by 0.04 eV on average (8% of the mean size, and at most 0.11 eV), and the change in the work of separation by 0.07 eV on average (8% of the mean size, and at most 0.18 eV). Harder searches on other potentials found a form over 0.05 eV lower, in the bulk or at the interface, in none of 20 random cases, and on the faces in 4 of 20. None of those tests had a compound wire or SiO2. This sort missed its lab check, of the sign of a guest's effect on adhesion. With the guest in the lowest form that counted on either face, r²SCAN (in some cases r²SCAN+rVV10) had the right sign in 12 of 13 cases where it lowers a measured adhesion, and in 6 of 11 where it raises one (3 of 11 before we found values on oxides' faces unsound, and stopped counting them). With the guest kept on the wire's face those were 9 of 13 and 9 of 11. Most of the measurements are loose, and a bare face can be far more reactive than a real one."}, {"for": ["Mn in place of Co"], "about": "r²SCAN relaxations, from a learned potential's search, with the other methods as single points on those structures, scaled to their own lattices. They're at 0 K, with one guest in a small periodic cell. A guest is kept to its named sort of site, in the bulk too, though it may prefer another. In our tests on 6 cases at interfaces, twice the area moved the lowest segregation energy by 0.04 eV on average (8% of the mean size, and at most 0.11 eV), and the change in the work of separation by 0.07 eV on average (8% of the mean size, and at most 0.18 eV). Harder searches on other potentials found a form over 0.05 eV lower, in the bulk or at the interface, in none of 20 random cases, and on the faces in 4 of 20. None of those tests had a compound wire or SiO2. This sort missed its lab check, of the sign of a guest's effect on adhesion. With the guest in the lowest form that counted on either face, r²SCAN (in some cases r²SCAN+rVV10) had the right sign in 12 of 13 cases where it lowers a measured adhesion, and in 6 of 11 where it raises one (3 of 11 before we found values on oxides' faces unsound, and stopped counting them). With the guest kept on the wire's face those were 9 of 13 and 9 of 11. Most of the measurements are loose, and a bare face can be far more reactive than a real one."}], "members": [{"member": "Mg in place of Co", "note": "This cell is only 7.5 Å wide, so its energies depend on the coverage. So its faces are metastable, and the value of a guest that disturbs them is unsure by up to about 0.8 eV. The bare Si3N4 is rough and soft. ", "r²SCAN": -0.51, "PBEsol": -0.41, "RPBE": -0.55}, {"member": "Al in place of Co", "note": "This cell is only 7.5 Å wide, so its energies depend on the coverage. So its faces are metastable, and the value of a guest that disturbs them is unsure by up to about 0.8 eV. ", "r²SCAN": -0.43, "PBEsol": -0.42, "RPBE": -0.37}, {"member": "Si in place of Co", "note": "This cell is only 7.5 Å wide, so its energies depend on the coverage. So its faces are metastable, and the value of a guest that disturbs them is unsure by up to about 0.8 eV. ", "r²SCAN": -0.34, "PBEsol": -0.34, "RPBE": -0.32}, {"member": "P in place of Co", "note": "This cell is only 7.5 Å wide, so its energies depend on the coverage. So its faces are metastable, and the value of a guest that disturbs them is unsure by up to about 0.8 eV. ", "r²SCAN": -0.37, "PBEsol": -0.37, "RPBE": -0.36}, {"member": "S in place of Co", "note": "This cell is only 7.5 Å wide, so its energies depend on the coverage. So its faces are metastable, and the value of a guest that disturbs them is unsure by up to about 0.8 eV. ", "r²SCAN": -1.0, "PBEsol": -0.91, "RPBE": -1.0}, {"member": "Cl in place of Co", "note": "This cell is only 7.5 Å wide, so its energies depend on the coverage. In r²SCAN, on the faces, the final single point has forces of up to 0.58 eV/Å, so the form may lie somewhat lower. So its faces are metastable, and the value of a guest that disturbs them is unsure by up to about 0.8 eV. The bare Si3N4 is rough and soft. ", "r²SCAN": -2.42, "PBEsol": -2.0, "RPBE": -2.4}, {"member": "Ti in place of Co", "note": "This cell is only 7.5 Å wide, so its energies depend on the coverage. So its faces are metastable, and the value of a guest that disturbs them is unsure by up to about 0.8 eV. ", "r²SCAN": 0.12, "PBEsol": 0.12, "RPBE": 0.02}, {"member": "Mn in place of Co", "note": "This cell is only 7.5 Å wide, so its energies depend on the coverage. So its faces are metastable, and the value of a guest that disturbs them is unsure by up to about 0.8 eV. ", "r²SCAN": 0.09, "PBEsol": 0.39, "RPBE": 0.24}, {"member": "Ni in place of Co", "note": "This cell is only 7.5 Å wide, so its energies depend on the coverage. So its faces are metastable, and the value of a guest that disturbs them is unsure by up to about 0.8 eV. ", "r²SCAN": -0.02, "PBEsol": -0.03, "RPBE": -0.03}, {"member": "Cu in place of Co", "note": "This cell is only 7.5 Å wide, so its energies depend on the coverage. So its faces are metastable, and the value of a guest that disturbs them is unsure by up to about 0.8 eV. ", "r²SCAN": -0.1, "PBEsol": -0.13, "RPBE": -0.11}, {"member": "Mo in place of Co", "note": "This cell is only 7.5 Å wide, so its energies depend on the coverage. So its faces are metastable, and the value of a guest that disturbs them is unsure by up to about 0.8 eV. ", "r²SCAN": 0.47, "PBEsol": 0.42, "RPBE": 0.4}, {"member": "Ru in place of Co", "note": "This cell is only 7.5 Å wide, so its energies depend on the coverage. So its faces are metastable, and the value of a guest that disturbs them is unsure by up to about 0.8 eV. ", "r²SCAN": 0.59, "PBEsol": 0.47, "RPBE": 0.5}, {"member": "Ag in place of Co", "note": "This cell is only 7.5 Å wide, so its energies depend on the coverage. So its faces are metastable, and the value of a guest that disturbs them is unsure by up to about 0.8 eV. ", "r²SCAN": -0.49, "PBEsol": -0.52, "RPBE": -0.47}, {"member": "Sn in place of Co", "note": "This cell is only 7.5 Å wide, so its energies depend on the coverage. So its faces are metastable, and the value of a guest that disturbs them is unsure by up to about 0.8 eV. ", "r²SCAN": -1.35, "PBEsol": -1.18, "RPBE": -1.37}, {"member": "Ta in place of Co", "note": "This cell is only 7.5 Å wide, so its energies depend on the coverage. So its faces are metastable, and the value of a guest that disturbs them is unsure by up to about 0.8 eV. ", "r²SCAN": -0.09, "PBEsol": -0.22, "RPBE": -0.12}, {"member": "W in place of Co", "note": "This cell is only 7.5 Å wide, so its energies depend on the coverage. So its faces are metastable, and the value of a guest that disturbs them is unsure by up to about 0.8 eV. ", "r²SCAN": 0.26, "PBEsol": 0.22, "RPBE": 0.2}], "agreement": {"margin": 0.05, "PBEsol against r²SCAN": {"on_each_member's_sign": {"agree": 15, "disagree": 0, "too_close_to_tell": 1}, "on_each_pair's_order": {"agree": 110, "disagree": 1, "too_close_to_tell": 9}, "mean_difference": 0.0425, "mean_absolute_difference_as_percent_of_the_mean_size": 17.3, "mean_absolute_difference_in_changes_between_members_as_percent_of_their_mean_size": 19.3}, "RPBE against r²SCAN": {"on_each_member's_sign": {"agree": 14, "disagree": 0, "too_close_to_tell": 2}, "on_each_pair's_order": {"agree": 112, "disagree": 0, "too_close_to_tell": 8}, "mean_difference": -0.00937, "mean_absolute_difference_as_percent_of_the_mean_size": 8.2, "mean_absolute_difference_in_changes_between_members_as_percent_of_their_mean_size": 8.5}}}, {"quantity": "change in the ideal work of separation, in eV for each guest, when the interface is parted into two free faces, with the guest on the face of the other material", "methods_and_checks": ["r²SCAN relaxations, from a learned potential's search, with the other methods as single points on those structures, scaled to their own lattices. They're at 0 K, with one guest in a small periodic cell. A guest is kept to its named sort of site, in the bulk too, though it may prefer another. In our tests on 6 cases at interfaces, twice the area moved the lowest segregation energy by 0.04 eV on average (8% of the mean size, and at most 0.11 eV), and the change in the work of separation by 0.07 eV on average (8% of the mean size, and at most 0.18 eV). Harder searches on other potentials found a form over 0.05 eV lower, in the bulk or at the interface, in none of 20 random cases, and on the faces in 4 of 20. None of those tests had a compound wire or SiO2. This sort missed its lab check, of the sign of a guest's effect on adhesion. With the guest in the lowest form that counted on either face, r²SCAN (in some cases r²SCAN+rVV10) had the right sign in 12 of 13 cases where it lowers a measured adhesion, and in 6 of 11 where it raises one (3 of 11 before we found values on oxides' faces unsound, and stopped counting them). With the guest kept on the wire's face those were 9 of 13 and 9 of 11. Most of the measurements are loose, and a bare face can be far more reactive than a real one."], "members": [{"member": "Mg in place of Co", "note": "This cell is only 7.5 Å wide, so its energies depend on the coverage. So its faces are metastable, and the value of a guest that disturbs them is unsure by up to about 0.8 eV. The bare Si3N4 is rough and soft. "}, {"member": "Cl in place of Co", "note": "This cell is only 7.5 Å wide, so its energies depend on the coverage. In r²SCAN, on the faces, the final single point has forces of up to 0.58 eV/Å, so the form may lie somewhat lower. So its faces are metastable, and the value of a guest that disturbs them is unsure by up to about 0.8 eV. The bare Si3N4 is rough and soft. ", "r²SCAN": -2.08, "PBEsol": -1.66, "RPBE": -2.13}]}]}